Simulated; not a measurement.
{"formula": "TiCoSn", "space_group": "Pnma", "property": "relaxed structure and formation energy", "method": {"name": "r²SCAN", "program": "dft", "known_error": "On magnetic metals in our tests, it missed measured formation enthalpies by 0.08 eV per atom and volumes by 2% on average. Its competing phases and elements may have used any of our builds. Put on one zero, their energies agreed within 0.13 meV per atom in nine of ten, but about one magnetic run in fifty ended in another state."}, "notes": ["The values with spin–orbit coupling rest on a further run, with no atom moved and the spins started along c. All the others leave it out.", "The hull is built from a list of measured and predicted phases of these elements, in the same method. Most of those were relaxed by a learned potential and then loosely by DFT, which in a few left the potential's cell as it was.", "In our tests the cohesive energies of 22 transition metals missed by 0.4 eV per atom on average, and a compound carries its elements' errors in proportion.", "The states at the Fermi level are averaged over about 0.1 eV.", "The formation energy is relative to ω-Ti (lower in r²SCAN than its usual form), ferromagnetic fcc Co (lower in r²SCAN than its usual form) and grey Sn.", "r²SCAN puts the magnetic metals Cr, Fe and Co too low in energy beside many of their compounds, so one that has been made can seem unstable, most of all where that element is among its competing phases. In our tests, the formation energies of CoSb, Co₂P, Zr₂Co, HfCo₂, FeGe, FeSi and Cr₃Si lay about 0.1 to 0.2 eV per atom above measured ones, but those of Pt's alloys with Cr or Fe (CrPt₃, FePt, FePt₃ and Fe₃Pt) lay about as far below. r²SCAN puts grey tin, the reference for Sn, about 0.1 eV per atom too far below white tin, the metal (against the real difference in Mehl et al., arXiv:2010.07168). So a metal's formation energy can be about 0.1 eV too high for each Sn atom, as our fit to measured intermetallics also finds, with a wide scatter. That changes its energy above the hull only where elemental Sn is a competing phase.", "r²SCAN can give a metal moments that are too large, or that the real one lacks, and can choose the wrong order."], "caution": "Some of these results are doubtful; see the notes after them.", "values": {"formation_energy_eV_per_atom": -0.249, "energy_above_hull_meV_per_atom": 122, "cohesive_energy_eV_per_atom": 4.47, "band_gap_eV": 0.0, "states_at_fermi_level_per_eV_per_atom": 0.48, "unenhanced_sommerfeld_coefficient_mJ_per_K2_per_mol_of_atoms": 1.13, "density_g_per_cm3": 7.52, "volume_Å3_per_atom": 16.61, "magnetic_order": "antiferromagnetic", "kind_of_order_is_decided_in_this_method": true, "net_moment_μB_per_formula_unit": 0.0, "formation_energy_with_spin_orbit_eV_per_atom": -0.249, "band_gap_with_spin_orbit_eV": 0.0, "states_at_fermi_level_with_spin_orbit_per_eV_per_atom": 0.48, "dimensions_of_bonding": 3, "is_polar": false, "nearest_neighbours_Å": {"Ti–Co": 2.52, "Co–Sn": 2.57}, "neighbours": {"Ti": "3 Co (1 at 2.52 and 2 at 2.64 Å), 6 Sn at 2.85 to 3.01 Å and 2 Ti at 3.19 Å", "Co": "3 Ti (1 at 2.52 and 2 at 2.64 Å), 4 Sn (3 at 2.57 and 1 at 2.58 Å) and 2 Co at 2.95 Å", "Sn": "4 Co (3 at 2.57 and 1 at 2.58 Å) and 6 Ti at 2.85 to 3.01 Å"}, "shortest_distances_of_other_pairs_Å": {"Sn–Sn": 3.88}, "lowest_mixture_of_other_formulas": [{"formula": "Co2TiSn", "space_group": "Fm-3m", "share_of_atoms": 0.667, "formation_energy_eV_per_atom": -0.373, "structure_is_from": "the Materials Project"}, {"formula": "Ti6Sn5", "space_group": "P6_3/mmc", "share_of_atoms": 0.229, "formation_energy_eV_per_atom": -0.397, "structure_is_from": "the Materials Project"}, {"formula": "Ti2Sn3", "space_group": "Cmce", "share_of_atoms": 0.104, "formation_energy_eV_per_atom": -0.303, "structure_is_from": "the Materials Project"}], "energy_above_that_mixture_meV_per_atom": 122}, "measured": ["Measured on CoTiSn (C1_b half-Heusler, F-43m): saturation moment per atom 0.119 μB.", "Measured on TiCoSn (F-43m): volume 18.08 Å³/atom (diffraction).", "Measured on TiCoSn (F-43m): volume 17.97 Å³/atom (diffraction)."], "structure": {"cell": {"a": 6.384, "b": 4.248, "c": 7.348}, "sites": [["Ti", "4c", 0.0001, 0.25, 0.2499], ["Co", "4c", 0.1372, 0.25, 0.5721], ["Sn", "4c", 0.233, 0.25, 0.9121]], "relaxed_in": "r²SCAN", "before_relaxation": {"source": "a guess, made by putting other elements into a known structure and scaling its cell", "space_group": "Pnma", "cell": {"a": 6.604, "b": 3.996, "c": 7.389}, "sites": [["Ti", "4c", 0.0131, 0.25, 0.1935], ["Co", "4c", 0.1439, 0.25, 0.5672], ["Sn", "4c", 0.2735, 0.25, 0.8886]]}}, "notes_on_the_results": {"notes": ["DFT reaches this structure both by itself and after a learned potential has taken the relaxation's first steps. No distortion of lower symmetry was looked for, except any that an order of spins or orbitals brings, so the crystal may be unstable against one.", "The crystal's relaxation moved far from the starting structure.", "Another structure of this formula, one from the Materials Project in space group F-43m, lies 33 meV per atom below the crystal. That structure has a formation energy of −0.282 eV per atom and 17.4 Å³ per atom, and is listed with 3 atoms in its primitive cell. On its own mesh of k-points, that structure's gap is zero in r²SCAN."]}, "run_times": {"relaxation_and_ground_state": ["The learned potential PET-OMat, first guess at the structure, which DFT may not use (12 atoms): 11 s on 4 vCPUs (AMD EPYC).", "r²SCAN single point, 3 runs (12 atoms): from 10 s (54 k-points, spin-polarised) to 15 s (224 k-points, light settings) on 4 vCPUs (AMD EPYC), summing to 36 s.", "r²SCAN single point, 20 runs (spin-polarised): from 7 s (12 atoms, 240 k-points, light settings) to 78 s (24 atoms, 112 k-points, light settings) on 16 vCPUs, summing to 8.9 min.", "r²SCAN relaxation, 5 runs (spin-polarised): from 8 s (12 atoms, 90 k-points, 2 steps) to 70 s (12 atoms, 200 k-points, 8 steps) on 16 vCPUs, summing to 2.6 min.", "r²SCAN single point with band energies (12 atoms, 432 k-points, bands at 324 k-points, spin-polarised): 43 s on 16 vCPUs (AMD EPYC).", "r²SCAN single point with density of states (12 atoms, 108 k-points, 864-point k-mesh for the density of states, spin-polarised): 20 s on 16 vCPUs (AMD EPYC).", "r²SCAN+SOC single point with density of states (12 atoms, 108 k-points, 864-point k-mesh for the density of states): 57 s on 16 vCPUs (AMD EPYC).", "Together these used 3.7 vCPU-hours."]}}